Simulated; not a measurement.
{"formula": "MnGa4", "space_group": "Im-3m", "property": "sound speeds, the Debye temperature, and rough estimates of the thermal conductivity", "method": {"name": "Christoffel's equation for sound, starting from the crystal as relaxed in MS2", "program": "VASP 6.6.1", "run_in": "MS2", "by_quantity": ["Debye temperature, longitudinal speed of sound, transverse speed of sound: MS2, from the elastic constants"], "in_general": "The elastic constants, from strained cells in the ground state's own method, give the speeds and the Debye temperature. Cahill's model gives the conductivity of a glass, and Slack's formula a rough one for the crystal, with no scattering calculated and the anharmonicity guessed from Poisson's ratio. In our test on 51 measured crystals, with r²SCAN's elastic constants, Slack's was typically off by a factor of 2.6, either way. The ground state's own program gives the stresses. Our own scripts fit the elastic constants to them, and apply the published formulas.", "caveats": ["In our tests on magnetic metals, MS2's runs in VASP on one structure settled in states up to 0.17 eV per atom apart."]}, "structure": {"cell": {"a": 5.536}, "sites": [["Mn", "2a", 0, 0, 0], ["Ga", "8c", 0.25, 0.25, 0.25]], "relaxed_in": "MS2", "starting_structure": "a calculated one from the Materials Project"}, "values": {"longitudinal_sound_speed_of_a_polycrystal_in_km/s": 5.45, "shear_sound_speed_of_a_polycrystal_in_km/s": 3.28, "Debye_mean_of_the_sound_speeds_in_km/s": 3.63, "highest_sound_speed_in_any_direction_in_km/s": 5.52, "lowest_sound_speed_in_any_direction_in_km/s": 3.14, "acoustic_impedance_of_a_polycrystal_in_MRayl": 35.6, "Debye_temperature_from_the_elastic_constants_in_K": 420, "least_lattice_thermal_conductivity_at_300_K_by_Cahill's_model_in_W/(m_K)": 0.9, "lattice_thermal_conductivity_at_300_K_by_Slack's_formula_in_W/(m_K)": null}, "notes_on_the_results": {"notes": ["Sound, from the elastic constants by VASP's MS2: in a polycrystal 5.45 km/s lengthwise and 3.28 in shear, from a bulk modulus of 100 GPa, a shear modulus of 70.4 GPa and a density of 6.54 g/cm³. Its acoustic impedance is 35.6 MRayl.", "The three waves' speeds in km/s are 5.33, 3.38 and 3.38 along a. Over all directions they range from 3.14 to 5.52.", "Debye temperature: 420 K, from a mean speed of 3.63 km/s, which is over the single crystal's directions and weights the slowest waves most.", "Cahill's model gives 0.90 W/(m K) at 300 K for the conductivity that its lattice would have as a glass, which is roughly the least that it could have.", "In MS2 it is a metal, whose electrons carry and scatter heat, so Slack's estimate is left out."]}, "run_times": {"this_calculation": ["The learned potential PET-OMat, finite-difference Hessian to precondition DFT's relaxation, 3 runs (10 atoms): 1 s each on 4 vCPUs (AMD EPYC), summing to 3 s.", "VASP, MS2 relaxation in a fixed cell for the elastic constants, 2 runs (10 atoms, 11×11×11 k-mesh, spin-polarised, 1 step): 25 to 28 min each on 32 vCPUs (AMD EPYC).", "VASP, MS2 relaxation in a fixed cell for the elastic constants (10 atoms, 11×11×11 k-mesh, spin-polarised, 1 step): 14 min on 16 vCPUs (AMD EPYC).", "Together these used 32 vCPU-hours."]}}